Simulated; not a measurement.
{"formula": "WO3", "space_group": "Pbcm", "property": "band gap under pressure", "method": {"name": "r²SCAN, from cells of slightly less and more volume with the shape and atoms relaxed, at 0 K", "program": "dft", "known_error": "In our tests of r²SCAN on nine mostly stiff crystals without moments, the gap's dE/d ln V was on average 1.0 eV from the measured one and its dE/dP 7 meV per GPa, though a soft crystal's error per GPa can be many times that."}, "notes": ["The slopes leave out spin–orbit coupling, which can change them.", "The remaining notes are on the crystal's structure and ground state.", "The gap in r²SCAN is typically 20 to 30% too narrow, by our tests."], "values": {"gap_slope_with_pressure_meV_per_GPa": -17.2, "gap_slope_with_log_volume_eV": 2.67, "least_direct_gap_slope_with_log_volume_eV": 2.63, "hydrostatic_bulk_modulus_GPa": 155}, "measured": ["Measured on WO3 (P21/c): bulk modulus 27 GPa."], "structure": {"cell": {"a": 3.907, "b": 7.673, "c": 7.45}, "sites": [["W", "4d", 0.0608, 0.0298, 0.25], ["O", "4a", 0, 0, 0], ["O", "4d", 0.0076, 0.2598, 0.25], ["O", "4d", 0.4906, 0.5132, 0.25]], "relaxed_in": "r²SCAN", "starting_structure": "a calculated one from the Materials Project"}, "ground_state": {"method": "r²SCAN", "program": "dft", "energy_above_hull_meV_per_atom": 0, "band_gap_eV": 1.7, "band_gap_with_spin_orbit_eV": 1.61, "magnetic_order": "none"}, "notes_on_the_results": {"notes": ["With 2% less and more volume (steps of 0.02 in ln V), and the shape and atoms relaxed, the pressure changes by +3.40 and −2.82 GPa, which is a bulk modulus of 155 GPa. Each 1% of volume changes a by 0.48%, b by 0.35% and c by 0.18%.", "The r²SCAN gap changes by −51 meV when squeezed and by +56 meV when stretched, so dE/d ln V is 2.67 eV and dE/dP is −17.2 meV per GPa.", "The least direct gap changes by −50 meV when squeezed and by +55 meV when stretched, so its dE/d ln V is 2.63 eV and its dE/dP is −16.9 meV per GPa."]}, "run_times": {"this_property": ["r²SCAN relaxation in a fixed cell, 8 runs (16 atoms, 200 k-points): from 9 s (3 steps) to 20 s (5 steps) on 16 vCPUs (AMD EPYC), summing to 1.7 min.", "r²SCAN single point with band energies, 2 runs (16 atoms, 54 k-points, bands at 54 k-points): 31 s each on 4 vCPUs (AMD EPYC).", "r²SCAN single point with band energies (16 atoms, 54 k-points, bands at 54 k-points): 6 s on 16 vCPUs (AMD EPYC).", "Together these used 32 vCPU-minutes."]}}